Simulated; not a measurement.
{"formula": "TlMn4O8", "space_group": "C2/m", "property": "relaxed structure and formation energy", "method": {"name": "r²SCAN+U (U = 1.7 eV on Mn)", "program": "our DFT code", "known_error": "On oxides and halides with a U in our tests, it missed measured formation enthalpies by 0.03 eV per atom and volumes by 1% on average. Its competing phases and elements may have used any of our builds. Put on one zero, their energies agreed within 0.13 meV per atom in nine of ten, but about one magnetic run in fifty ended in another state."}, "notes": ["A learned potential took the relaxation's first steps, and DFT finished it. No distortion of lower symmetry was looked for, except any that an order of spins or orbitals brings, so the crystal may be unstable against one.", "The values with spin–orbit coupling rest on a further run, with no atom moved and the spins started along c. All the others leave it out. In our tests on six compounds, our DFT code and VASP differed by 0.01 eV per atom on average in the coupling's effect on the formation energy.", "The hull is built from a list of measured and predicted phases of these elements, in the same method. Most of those were relaxed by a learned potential and then loosely by DFT, which in a few left the potential's cell as it was.", "The energies of the metals with a U, and of O₂, F₂ and Cl₂, each have a shift that is fitted to measured formation enthalpies.", "The states at the Fermi level are averaged over about 0.1 eV.", "A label such as Mn1 counts that element's sites, in the structure's order.", "The formation energy is relative to hcp Tl, Mn's fitted energy and O₂'s fitted energy.", "r²SCAN+U can choose the wrong magnetic order, or give one to a crystal that really has none."], "caution": "Some of these results are doubtful; see the notes after them.", "values": {"formation_energy_eV_per_atom": -1.739, "energy_above_hull_meV_per_atom": 57, "band_gap_eV": 0.0, "states_at_fermi_level_per_eV_per_atom": 0.31, "unenhanced_sommerfeld_coefficient_mJ_per_K2_per_mol_of_atoms": 0.72, "density_g_per_cm3": 4.65, "volume_Å3_per_atom": 15.18, "magnetic_order": "ferromagnetic", "kind_of_order_is_decided_in_this_method": false, "net_moment_μB_per_formula_unit": 13.0, "formation_energy_with_spin_orbit_eV_per_atom": -1.724, "band_gap_with_spin_orbit_eV": 0.0, "states_at_fermi_level_with_spin_orbit_per_eV_per_atom": 0.3, "dimensions_of_bonding": 3, "is_polar": false, "nearest_neighbours_Å": {"Mn–O": 1.9, "Tl–O": 2.89}, "neighbours": {"Tl": "6 O (4 at 2.89 and 2 at 2.91 Å)", "Mn1": "6 O (2 at 1.92, 2 at 1.93 and 2 at 2.05 Å) [MnO₆ octahedron, angles 81 to 100°]", "Mn2": "6 O (3 at 1.90, 2 at 1.91 and 1 at 1.92 Å) [MnO₆ octahedron, angles 83 to 99°]", "O1": "3 Mn (1 at 1.92 and 2 at 1.93 Å) and 1 Tl at 2.91 Å", "O2": "3 Mn (1 at 1.90 and 2 at 1.92 Å)", "O3": "3 Mn (1 at 1.90, 1 at 1.91 and 1 at 2.05 Å) and 1 Tl at 2.89 Å"}, "shortest_distances_of_other_pairs_Å": {"Mn–Mn": 2.85, "Tl–Mn": 3.43}, "lowest_mixture_of_other_formulas": [{"formula": "TlMn6O12", "space_group": "C2/m", "share_of_atoms": 0.877, "formation_energy_eV_per_atom": -1.829, "structure_is_by_analogy": true}, {"formula": "Tl3MnO3", "space_group": "P-1", "share_of_atoms": 0.072, "formation_energy_eV_per_atom": -1.189, "structure_is_by_analogy": true}, {"formula": "Mn2O3", "space_group": "Pbca", "share_of_atoms": 0.051, "formation_energy_eV_per_atom": -2.018, "structure_is_from": "the Materials Project"}], "energy_above_that_mixture_meV_per_atom": 53}, "structure": {"cell": {"a": 10.19, "b": 5.723, "c": 8.348, "beta": 125.85}, "sites": [["Tl", "2a", 0, 0, 0], ["Mn", "4h", 0, 0.2509, 0.5], ["Mn", "4i", 0.2535, 0, 0.5061], ["O", "4i", 0.022, 0, 0.3636], ["O", "4i", 0.4815, 0, 0.6404], ["O", "8j", 0.2471, 0.2533, 0.649]], "relaxed_in": "r²SCAN+U (U = 1.7 eV on Mn)", "before_relaxation": {"source": "a calculated one from the Alexandria database", "space_group": "C2/m", "cell": {"a": 10.399, "b": 5.841, "c": 8.439, "beta": 126.2}, "sites": [["Tl", "2a", 0, 0, 0], ["Mn", "4h", 0, 0.251, 0.5], ["Mn", "4i", 0.2537, 0, 0.5065], ["O", "4i", 0.0218, 0, 0.3629], ["O", "4i", 0.482, 0, 0.6414], ["O", "8j", 0.2477, 0.2536, 0.6504]]}}, "notes_on_the_results": {"notes": ["Through its 6 O, Tl shares faces with 2 Mn, and corners with 12 Mn. Through its 6 O, Mn1 shares edges with 6 Mn, and corners with 4 Tl. Through its 6 O, Mn2 shares a face with 1 Tl, edges with 6 Mn, and corners with 2 Tl.", "The crystal lies 57 meV per atom above another structure of this formula, one built by analogy with a form of TlV₄O₈, in space group I4/m. That structure has a formation energy of −1.796 eV per atom and 11.0 Å³ per atom, and is listed with 13 atoms in its primitive cell. On its own mesh of k-points, that structure's gap is zero in r²SCAN+U (a full calculation may find another magnetic order, and a gap that differs by about 1 eV).", "The relaxed crystal is itself among the listed phases, one from Alexandria.", "The magnetic order is undecided, since the lowest states are too close to rank with confidence.", "Occupations of the d shells' natural orbitals, out of 1 for each spin, with U = 1.7 eV on Mn: Mn1, majority 0.99 × 3, 0.79, 0.50 and minority 0.28, 0.22, 0.09, 0.08, 0.07; Mn2, majority 0.99 × 3, 0.51 × 2 and minority 0.33, 0.31, 0.11 × 3.", "The electrons with a U may settle in several states, and this is the lowest that a search found in this cell.", "Its Fermi level lies about 0.6 eV above a gap of about 1.0 eV, with 1 electron between them for every 13 atoms.", "The crystal comes out as a metal with its U, which suits insulators: a U favours moments, and an order of charges or orbitals that would open a gap can be missed."]}, "run_times": {"relaxation_and_ground_state": ["The learned potential PET-OMat, first guess at the structure, which DFT may not use (13 atoms): 9 s on 4 vCPUs (AMD EPYC).", "Our DFT code, r²SCAN+U single point, 12 runs (13 atoms, spin-polarised): from 9 s to 28 s (both of those: 36 k-points, light settings) on 4 vCPUs, summing to 4.0 min.", "Our DFT code, r²SCAN+U search for the lowest filling of the orbitals, 2 runs (13 atoms, 16 k-points, spin-polarised, light settings): 8 to 44 s each on 4 vCPUs.", "Our DFT code, r²SCAN+U relaxation (13 atoms, 240 k-points, spin-polarised, 10 steps): 2.4 min on 4 vCPUs (Intel Xeon 6975P-C).", "Our DFT code, r²SCAN+U relaxation (13 atoms, 486 k-points, spin-polarised, 2 steps): 17 s on 16 vCPUs (AMD EPYC).", "Our DFT code, r²SCAN+U relaxation (13 atoms, 480 k-points, spin-polarised, 2 steps): 4 s on one H100 GPU.", "Our DFT code, r²SCAN+U single point, 30 runs (spin-polarised, light settings): from 7 s (13 atoms, 120 k-points) to 35 s (52 atoms, 36 k-points) on 16 vCPUs, summing to 8.3 min.", "Our DFT code, r²SCAN+U relaxation, 7 runs (26 atoms, spin-polarised): from 43 s (240 k-points, 2 steps) to 2.9 min (120 k-points, 10 steps) on 16 vCPUs, summing to 11 min.", "Our DFT code, r²SCAN+U single point with band energies (13 atoms, 480 k-points, bands at 310 k-points, spin-polarised): 4 s on one H100 GPU.", "Our DFT code, r²SCAN+U single point with band energies (13 atoms, 480 k-points, bands at 44 k-points, spin-polarised): 69 s on 4 vCPUs (Intel Xeon 6975P-C).", "Our DFT code, r²SCAN+U single point with density of states (13 atoms, 100 k-points, 800-point k-mesh for the density of states, spin-polarised): 47 s on 4 vCPUs (AMD EPYC).", "Our DFT code, r²SCAN+U+SOC single point with density of states (13 atoms, 100 k-points, 800-point k-mesh for the density of states): 2.1 min on 16 vCPUs (AMD EPYC).", "Together these used 6.5 vCPU-hours and 8 s of an H100."]}}